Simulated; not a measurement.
{"formula": "Sr3Mg7Ag4", "space_group": "C2/m", "property": "Bader charges", "method": {"name": "r²SCAN, with Bader's analysis of the density", "program": "our DFT code", "known_error": "In our tests on over 100 crystals, our DFT code's and VASP's mean charges of an element differed by 0.01 e in the median, and by about 0.3 e at most, in perchlorates, where our DFT code's match a calculation with all the electrons."}, "notes": ["Sites are numbered by element in the order of the structure's list, and are given only where an element's atoms differ by 0.05 e or more.", "A Bader charge is not an oxidation state: in a salt it's usually smaller, and in an alloy it also counts how the atoms share the space.", "Our own script averages the atoms' charges, and gives any maximum of the density on a bond between two like atoms of a non-metal or metalloid to those atoms.", "Electrons between the atoms, as in an electride, count as an atom's unless the density has a maximum there."], "structure": {"cell": {"a": 17.304, "b": 4.637, "c": 10.814, "beta": 124.24}, "sites": [["Sr", "2a", 0, 0, 0], ["Sr", "4i", 0.3069, 0, 0.2963], ["Mg", "2c", 0, 0, 0.5], ["Mg", "4i", 0.1622, 0, 0.4272], ["Mg", "4i", 0.3196, 0, 0.9841], ["Mg", "4i", 0.49, 0, 0.7019], ["Ag", "4i", 0.1129, 0, 0.8267], ["Ag", "4i", 0.3374, 0, 0.7272]], "relaxed_in": "r²SCAN", "starting_structure": "a calculated one from the Alexandria database"}, "values": {"mean_charges_e": {"Sr": 1.3, "Mg": 0.94, "Ag": -2.63}, "charges_of_unlike_sites_e": {"Sr1": 1.37, "Sr2": 1.26, "Mg1": 0.52, "Mg2": 0.9, "Mg3": 1.18, "Mg4": 0.97, "Ag1": -2.69, "Ag2": -2.57}, "mean_basin_volumes_Å3": {"Sr": 21.6, "Mg": 14.3, "Ag": 48.4}}, "ground_state": {"method": "r²SCAN", "program": "our DFT code", "energy_above_hull_meV_per_atom": 26, "magnetic_order": "none"}, "run_times": {"this_property": ["Our DFT code, r²SCAN single point with Bader charges (14 atoms, 288 k-points): 25 s on 16 vCPUs (AMD EPYC)."]}}